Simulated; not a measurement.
{"formula": "SrV2O6", "space_group": "Pnma", "property": "Seebeck coefficient against doping and temperature", "of": {"carriers": "electrons"}, "method": {"name": "Boltzmann equation at a constant relaxation time, on HSE06's bands with spin–orbit coupling, as our own script fitted them to its levels and r²SCAN's", "program": "The DFT code and BoltzTraP2 26.3.1", "known_error": "In our only tests with gaps over 1 eV in r²SCAN, on three oxides and TiCoSb, whose gaps reach 2.2 eV, it fell short of all 14 measured coefficients, typically by a third. Our checks add no k-points between the lines that a note describes, so a value can occasionally be off by several times what they show, above all where many bands cross near an edge, as in a supercell."}, "notes": ["Each mass is that of one parabolic band with as many electrons and the same conductivity or Seebeck coefficient.", "While one sign of carrier conducts, the coefficient depends on how the relaxation time changes with energy, and not on its length. The second set of values has scattering in proportion to the density of states, which in doped crystals missed measurements by more, nearly always falling short, and sometimes had the wrong sign.", "Doping only moves the Fermi level in the static crystal's bands, which is crude at 10²¹ per cm³. Phonon drag and polarons are left out, and whether the crystal can be so doped or so heated isn't calculated.", "The remaining notes are on the crystal's structure and ground state.", "In our tests on thirteen oxides of pentavalent V, the gap in r²SCAN was from 13% narrower than the measured one to 30% wider, and more often wider."], "caution": "Some of these results are doubtful; see the notes after them.", "values": {"net_doping_per_cm3": [1e+18, 1e+19, 1e+20, 1e+21], "seebeck_coefficient_microvolt_per_K": {"300 K": [-833, -635, -437, -242], "600 K": [-880, -681, -483, -282], "900 K": [-890, -692, -493, -292]}, "seebeck_coefficient_with_scattering_by_density_of_states_microvolt_per_K": {"300 K": [-855, -657, -460, -272], "600 K": [-901, -703, -504, -302], "900 K": [-899, -701, -502, -299]}, "seebeck_coefficient_by_axis_microvolt_per_K": {"a": {"300 K": [-791, -593, -395, -208], "600 K": [-851, -652, -454, -255], "900 K": [-865, -667, -468, -268]}, "b": {"300 K": [-840, -641, -443, -247], "600 K": [-883, -684, -486, -285], "900 K": [-892, -694, -495, -294]}, "c": {"300 K": [null, null, null, null], "600 K": [null, null, null, null], "900 K": [null, null, null, null]}}, "conductivity_over_relaxation_time_1e18_per_ohm_m_s": {"300 K": [0.0031, 0.031, 0.31, 3.1], "600 K": [0.0034, 0.034, 0.34, 3.5], "900 K": [0.0034, 0.034, 0.34, 3.4]}, "conductivity_over_relaxation_time_by_axis_1e18_per_ohm_m_s": {"a": {"300 K": [0.0011, 0.011, 0.1, 0.95], "600 K": [0.0009, 0.009, 0.09, 0.88], "900 K": [0.0008, 0.008, 0.079, 0.78]}, "b": {"300 K": [0.008, 0.08, 0.8, 8.2], "600 K": [0.0093, 0.093, 0.93, 9.5], "900 K": [0.0094, 0.094, 0.94, 9.5]}, "c": {"300 K": [null, null, null, null], "600 K": [null, null, null, null], "900 K": [null, null, null, null]}}, "fermi_level_above_the_conduction_band_bottom_eV": {"300 K": [-0.19, -0.13, -0.07, 0.0], "600 K": [-0.42, -0.3, -0.18, -0.05], "900 K": [-0.66, -0.48, -0.3, -0.11]}, "conductivity_mass_in_electron_masses": {"300 K": [9.2, 9.2, 9.2, 9.2], "600 K": [8.3, 8.3, 8.2, 8.1], "900 K": [8.2, 8.2, 8.2, 8.2]}, "seebeck_mass_in_electron_masses": {"300 K": [14, 14, 14, 14], "600 K": [10, 10, 9.9, 9.5], "900 K": [7.2, 7.2, 7.1, 6.8]}, "highest_power_factor_over_relaxation_time_1e10_W_per_m_K2_s": {"300 K": 18, "600 K": 28, "900 K": 29}, "doping_at_that_power_factor_per_cm3": {"300 K": 1e+21, "600 K": 1e+21, "900 K": 1e+21}, "seebeck_coefficient_at_that_power_factor_microvolt_per_K": {"300 K": -242, "600 K": -282, "900 K": -292}, "gap_of_these_bands_eV": 4.32}, "structure": {"cell": {"a": 9.688, "b": 3.645, "c": 12.72}, "sites": [["Sr", "4c", 0.1338, 0.25, 0.1175], ["V", "4c", 0.0025, 0.25, 0.6327], ["V", "4c", 0.2427, 0.25, 0.4065], ["O", "4c", 0.0336, 0.25, 0.4036], ["O", "4c", 0.171, 0.25, 0.6082], ["O", "4c", 0.2818, 0.25, 0.284], ["O", "4c", 0.308, 0.25, 0.9306], ["O", "4c", 0.3927, 0.25, 0.4749], ["O", "4c", 0.4744, 0.25, 0.7399]], "relaxed_in": "r²SCAN", "starting_structure": "a measured one from the Crystallography Open Database"}, "ground_state": {"method": "r²SCAN", "program": "dft", "energy_above_hull_meV_per_atom": 0, "magnetic_order": "none"}, "notes_on_the_results": {"notes": ["The electrons are so heavy that they may hop rather than move in bands, which the calculation assumes.", "The bands are r²SCAN's, corrected by a fit to HSE06's own levels at 38 k-points. Near the edges the fit misses a point that is left out of it by about 5 meV, on average.", "The bands have a gap of 4.32 eV, against a gap of 3.09 eV in r²SCAN with spin–orbit coupling.", "The sums count the calculated bands' states within 1.2 eV of the band edges, with BoltzTraP2's limit on the Fermi function's argument (fd._FD_XMAX) set to 60. For the second set, our script finds the mean squared velocity at each energy in bins of 0.005 meV, on up to eight randomly shifted k-meshes.", "BoltzTraP2 interpolated the bands from 360 k-points that symmetry leaves distinct, and misses further points near the edges by about 3 meV. The crystal's lattice planes lie up to 12.7 Å apart, so each k-point near a band edge was put on a line of 16 across the zone, at right angles to those planes. As a check, the sums were repeated with lines of half as many, and with a Fourier series that is smoother from one line to the next, each time with other random shifts. That changes the given tables of Seebeck coefficients and conductivities by 4% or less, with a coefficient's size taken as at least 86 μV/K and at most 500. Any that it changes by over 5%, or doesn't give, is null, as is an axis's coefficient wherever its conductivity is. So is any mass or power factor that rests on one, or itself changes by over 10%, or whose best doping isn't settled. The values along an axis are null wherever it conducts under 2% as well as the best, since the fit's errors of a few meV can exceed the bands' own dispersion along it.", "The values without an axis are for grains of all orientations side by side. It can conduct under 5% as well along c as it does at best, so the coefficient there is of little use.", "The highest power factor is sought among the dopings of 10¹⁷ to 10²¹ per cm³ that give the coefficient the carriers' own sign, and leave the Fermi level within 0.5 eV of the gap. At 300, 600 and 900 K it is still rising at one of those limits."]}, "run_times": {"this_property": ["r²SCAN+SOC single point with band energies, 11 runs (36 atoms, 20 k-points): from 32 s (bands at 8 k-points) to 3.3 min (bands at 48 k-points) on 16 vCPUs, summing to 19 min.", "Gaussian-process model of a hybrid's correction to the bands, 3 runs: 1 to 2 s each on 4 vCPUs (Intel Xeon), summing to 5 s.", "HSE06+SOC single point with band energies, 5 runs (36 atoms, 12 k-points, bands at 6 k-points, light settings): 2.8 to 3.7 min each on 32 vCPUs (AMD EPYC), summing to 17 min.", "BoltzTraP2, band interpolation and Boltzmann transport, 3 runs (36 atoms, 40 bands): from 20 s (200 irreducible k-points) to 29 s (360 irreducible k-points) on 4 vCPUs (AMD EPYC), summing to 76 s.", "Together these used 14 vCPU-hours."]}}